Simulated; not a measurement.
{"formula": "Sn7Te10", "space_group": "R-3m", "property": "shifts of the vibrations at Γ with pressure", "method": {"name": "harmonic modes at Γ, from force constants by displacements in r²SCAN+rVV10, in cells with 2% less and more volume, with the shape and atoms relaxed", "program": "The DFT code, with our own scripts for the modes and their slopes", "known_error": "In our only test on a metal, Sb, the slope was nearly twice the measured one, while in 14 insulators without moments, half of 62 measured slopes, all under 10 cm⁻¹ per GPa, were met within 0.4."}, "notes": ["A Grüneisen parameter is −d ln ν/d ln V, and a slope is that times the frequency over the bulk modulus, both at zero pressure and 0 K.", "Under 50 cm⁻¹ neither a Grüneisen parameter nor a slope counts as a value, since a small error in the forces can change them much.", "In our tests, two codes' Grüneisen parameters differed by up to 0.15 for lines above 170 cm⁻¹, and mostly by up to 0.4 for those from 90 to 150, and none under 90 was compared. For a line near 90 cm⁻¹ that pressure softens fast, they were −5.9 and −4.4.", "In our tests on 20 non-magnetic metals in r²SCAN, 1.5 times the k-points along each axis changed the highest line's Grüneisen parameter by 3% or less in 18, and by 10 and 14% in the other two.", "The k-points can move a metal's low modes far: in our tests a denser mesh raised one by half in one metal, and made a large imaginary one real in another.", "The values leave out spin–orbit coupling."], "caution": "Some of these results are doubtful; see the notes after them.", "values": {"highest_mode_slope_cm-1_per_GPa": 0.9, "highest_mode_gruneisen_parameter": 0.2, "least_gruneisen_parameter_of_modes_from_50_cm-1": -0.1, "modes": [{"frequency_cm-1": 9, "symmetry": "Eu", "allowed_in": "infrared", "gruneisen_parameter": null, "slope_cm-1_per_GPa": null, "kinetic_energy_and_motion": "Te 60%, Sn 40%"}, {"frequency_cm-1": 11, "symmetry": "Eg", "allowed_in": "Raman", "gruneisen_parameter": null, "slope_cm-1_per_GPa": null, "kinetic_energy_and_motion": "Te 61%, Sn 39%"}, {"frequency_cm-1": 17, "symmetry": "A2u", "allowed_in": "infrared", "gruneisen_parameter": null, "slope_cm-1_per_GPa": null, "kinetic_energy_and_motion": "Te 67%, Sn 33%"}, {"frequency_cm-1": 20, "symmetry": "A1g", "allowed_in": "Raman", "gruneisen_parameter": null, "slope_cm-1_per_GPa": null, "kinetic_energy_and_motion": "Te 66%, Sn 34%"}, {"frequency_cm-1": 28, "symmetry": "Eg", "allowed_in": "Raman", "gruneisen_parameter": null, "slope_cm-1_per_GPa": null, "kinetic_energy_and_motion": "Te 53%, Sn 47%"}, {"frequency_cm-1": 32, "symmetry": "Eu", "allowed_in": "infrared", "gruneisen_parameter": null, "slope_cm-1_per_GPa": null, "kinetic_energy_and_motion": "Te 55%, Sn 45%"}, {"frequency_cm-1": 40, "symmetry": "Eg", "allowed_in": "Raman", "gruneisen_parameter": null, "slope_cm-1_per_GPa": null, "kinetic_energy_and_motion": "Te 52%, Sn 48%"}, {"frequency_cm-1": 45, "symmetry": "A1g", "allowed_in": "Raman", "gruneisen_parameter": null, "slope_cm-1_per_GPa": null, "kinetic_energy_and_motion": "Te 64%, Sn 36%"}, {"frequency_cm-1": 53, "symmetry": "A2u", "allowed_in": "infrared", "gruneisen_parameter": 3.5, "slope_cm-1_per_GPa": 6.0, "kinetic_energy_and_motion": "Te 73%, Sn 27%"}, {"frequency_cm-1": 55, "symmetry": "Eu", "allowed_in": "infrared", "gruneisen_parameter": 2.0, "slope_cm-1_per_GPa": 3.5, "kinetic_energy_and_motion": "Sn 54%, Te 46%"}, {"frequency_cm-1": 59, "symmetry": "A2u", "allowed_in": "infrared", "gruneisen_parameter": 3.1, "slope_cm-1_per_GPa": 5.8, "kinetic_energy_and_motion": "Te 68%, Sn 32%"}, {"frequency_cm-1": 61, "symmetry": "A1g", "allowed_in": "Raman", "gruneisen_parameter": 2.5, "slope_cm-1_per_GPa": 4.9, "kinetic_energy_and_motion": "Te 68%, Sn 32%"}, {"frequency_cm-1": 71, "symmetry": "A2u", "allowed_in": "infrared", "gruneisen_parameter": 4.3, "slope_cm-1_per_GPa": 9.8, "kinetic_energy_and_motion": "Te 85%, Sn 15%; stretches Sn–Te"}, {"frequency_cm-1": 74, "symmetry": "A1g", "allowed_in": "Raman", "gruneisen_parameter": 5.0, "slope_cm-1_per_GPa": 11.8, "kinetic_energy_and_motion": "Te 81%, Sn 19%; stretches Sn–Te"}, {"frequency_cm-1": 96, "symmetry": "Eu", "allowed_in": "infrared", "gruneisen_parameter": 1.1, "slope_cm-1_per_GPa": 3.4, "kinetic_energy_and_motion": "Te 77%, Sn 23%; stretches Sn–Te"}, {"frequency_cm-1": 96, "symmetry": "Eg", "allowed_in": "Raman", "gruneisen_parameter": 1.2, "slope_cm-1_per_GPa": 3.6, "kinetic_energy_and_motion": "Te 76%, Sn 24%; stretches Sn–Te"}, {"frequency_cm-1": 97, "symmetry": "Eu", "allowed_in": "infrared", "gruneisen_parameter": 1.0, "slope_cm-1_per_GPa": 3.0, "kinetic_energy_and_motion": "Sn 59%, Te 41%; stretches Sn–Te"}, {"frequency_cm-1": 99, "symmetry": "Eg", "allowed_in": "Raman", "gruneisen_parameter": 0.8, "slope_cm-1_per_GPa": 2.5, "kinetic_energy_and_motion": "Te 97%"}, {"frequency_cm-1": 99, "symmetry": "A1g", "allowed_in": "Raman", "gruneisen_parameter": 1.8, "slope_cm-1_per_GPa": 5.9, "kinetic_energy_and_motion": "Te 97%; stretches Sn–Te"}, {"frequency_cm-1": 108, "symmetry": "Eu", "allowed_in": "infrared", "gruneisen_parameter": 0.7, "slope_cm-1_per_GPa": 2.4, "kinetic_energy_and_motion": "Te 61%, Sn 39%"}, {"frequency_cm-1": 110, "symmetry": "Eg", "allowed_in": "Raman", "gruneisen_parameter": 0.8, "slope_cm-1_per_GPa": 2.7, "kinetic_energy_and_motion": "Te 63%, Sn 37%"}, {"frequency_cm-1": 115, "symmetry": "A2u", "allowed_in": "infrared", "gruneisen_parameter": 0.2, "slope_cm-1_per_GPa": 0.8, "kinetic_energy_and_motion": "Sn 74%, Te 26%; stretches Sn–Te"}, {"frequency_cm-1": 118, "symmetry": "Eg", "allowed_in": "Raman", "gruneisen_parameter": 0.7, "slope_cm-1_per_GPa": 2.5, "kinetic_energy_and_motion": "Te 50%, Sn 50%; stretches Sn–Te"}, {"frequency_cm-1": 119, "symmetry": "Eu", "allowed_in": "infrared", "gruneisen_parameter": 0.7, "slope_cm-1_per_GPa": 2.5, "kinetic_energy_and_motion": "Sn 55%, Te 45%; stretches Sn–Te"}, {"frequency_cm-1": 121, "symmetry": "Eg", "allowed_in": "Raman", "gruneisen_parameter": 1.1, "slope_cm-1_per_GPa": 4.1, "kinetic_energy_and_motion": "Sn 51%, Te 49%; stretches Sn–Te"}, {"frequency_cm-1": 122, "symmetry": "Eu", "allowed_in": "infrared", "gruneisen_parameter": 0.7, "slope_cm-1_per_GPa": 2.9, "kinetic_energy_and_motion": "Te 54%, Sn 46%; stretches Sn–Te"}, {"frequency_cm-1": 150, "symmetry": "A1g", "allowed_in": "Raman", "gruneisen_parameter": -0.1, "slope_cm-1_per_GPa": -0.5, "kinetic_energy_and_motion": "Te 51%, Sn 49%; stretches Sn–Te"}, {"frequency_cm-1": 152, "symmetry": "A2u", "allowed_in": "infrared", "gruneisen_parameter": 0.1, "slope_cm-1_per_GPa": 0.5, "kinetic_energy_and_motion": "Te 52%, Sn 48%; stretches Sn–Te"}, {"frequency_cm-1": 162, "symmetry": "A1g", "allowed_in": "Raman", "gruneisen_parameter": 0.1, "slope_cm-1_per_GPa": 0.6, "kinetic_energy_and_motion": "Sn 59%, Te 41%; stretches Sn–Te"}, {"frequency_cm-1": 165, "symmetry": "A2u", "allowed_in": "infrared", "gruneisen_parameter": 0.1, "slope_cm-1_per_GPa": 0.7, "kinetic_energy_and_motion": "Sn 64%, Te 36%; stretches Sn–Te"}, {"frequency_cm-1": 167, "symmetry": "A2u", "allowed_in": "infrared", "gruneisen_parameter": 0.2, "slope_cm-1_per_GPa": 0.9, "kinetic_energy_and_motion": "Sn 66%, Te 34%; stretches Sn–Te"}, {"frequency_cm-1": 169, "symmetry": "A1g", "allowed_in": "Raman", "gruneisen_parameter": 0.2, "slope_cm-1_per_GPa": 0.9, "kinetic_energy_and_motion": "Sn 67%, Te 33%; stretches Sn–Te"}], "bulk_modulus_GPa": 31, "percent_change_of_axes_for_1_percent_of_volume": {"a": 0.15, "c": 0.69}}, "structure": {"cell": {"a": 4.272, "c": 102.278}, "sites": [["Sn", "3a", 0, 0, 0], ["Sn", "6c", 0, 0, 0.2346], ["Sn", "6c", 0, 0, 0.2955], ["Sn", "6c", 0, 0, 0.4699], ["Te", "6c", 0, 0, 0.0538], ["Te", "6c", 0, 0, 0.1177], ["Te", "6c", 0, 0, 0.1807], ["Te", "6c", 0, 0, 0.3512], ["Te", "6c", 0, 0, 0.416]], "relaxed_in": "r²SCAN+rVV10", "starting_structure": "a guess, made by putting other elements into another crystal's structure, and relaxing or resizing it with learned potentials"}, "ground_state": {"method": "r²SCAN+rVV10", "program": "dft", "energy_above_hull_meV_per_atom": 2, "magnetic_order": "none"}, "notes_on_the_results": {"notes": ["If it's really a metal, free electrons largely hide the infrared lines.", "The lowest frequency is too near zero to tell whether the crystal would distort, since for such a vibration a real one under 20 cm⁻¹ can't be told from an imaginary one.", "In its harmonic spectrum, by frozen waves, a mode at Γ or on the zone's boundary is too soft, beside the calculation's noise, to be sure of its frequency or that it's real."]}, "run_times": {"this_property": ["r²SCAN+rVV10 relaxation in a fixed cell, 7 runs (17 atoms, 196 k-points): from 31 s (4 steps) to 71 s (6 steps) on 16 vCPUs (Intel Xeon), summing to 5.0 min.", "r²SCAN+rVV10 finite-difference Γ-point phonons with their ground state, 3 runs (17 atoms, 196 k-points): 12 to 29 min each on 16 vCPUs, summing to 62 min.", "Together these used 18 vCPU-hours."]}}